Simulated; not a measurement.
{"material": "amorphous Zn₀.₇La₀.₃O₀.₈₄N₀.₂₁ on 4H-SiC", "family": "amorphous insulators on GaN and silicon carbide", "design": {"channel": "4H-SiC", "host": "Zn", "guest": "La", "share": 0.3, "nitrogen": 0.2}, "what": "one periodic stack of amorphous Zn₀.₇La₀.₃O₀.₈₄N₀.₂₁ and 4H-SiC(0001), with two interfaces", "formula": "La17Zn40C120H24N15O55Si120", "method": "Quenched from the melt with the learned potential PET-MAD, and partly relaxed in r²SCAN with the channel's inner planes held. The barriers use this stack's line-up, HSE06 edges for the channel, and dielectric-dependent PBE0 edges for the vibrating glass. The channel is two mirrored halves, whose backs are capped with hydrogen and face each other across a gap.", "check_against_measurements": {"summary": "Barriers for holes were compared with 18 photoemission values from three groups, mostly of simple oxides on GaN. A change of insulator within one group's values was 0.63 eV off, against 1.03 eV for predicting no change, but among the metal oxides alone it was hardly better than predicting no change. Barriers for electrons failed the same check (1.6 eV off, no better than no change), and oxynitrides, the interface's own dipole and the other properties are unchecked.", "properties": {"barrier for holes": {"bar": "missed, with an error in a change of 0.63 eV, where 0.5 was allowed and predicting no change gives 1.03", "least_change_taken_as_resolved": "0.65 eV"}}, "failed": {"barrier for electrons": "an error in a change of 1.63 eV, against a bar of 0.50 and 1.60 for predicting no change"}}, "known_limit": "Against 12 measured cases on GaN and SiC, ten of this method's conduction edges were within about 0.8 eV, as often high as low. MgO's was about 3 eV too low, and that of an oxide of Al and Ti 1.5 eV too high. So a change in the barrier for electrons between insulators was no better than predicting none.", "caveats": ["By our own rule, a cell is partly crystallised if its cations' strongest Bragg peak is over half a perfect crystal's. Glassy ones have 0.15 to 0.4 of it, and some lie between.", "The hybrid's gaps of these glasses can miss those of real films by about 2 eV either way. Silica's is 9.9 eV against a measured 8.9 (Afanas'ev and Stesmans, 2000), and MgO's barriers on GaN are 2.3 eV for holes and 0.1 for electrons, against a measured 1.2 and 2.8 (Supardan and colleagues, 2019)."], "quench_ps": 13.8, "partly_crystallised": false, "strongest_bragg_peak_of_the_cations": 0.222, "barriers_ev": {"electrons": -1.237, "holes": 1.127}, "r2scan_gap_at_one_k_point_ev": 0.064, "largest_force_left_ev_angstrom": 0.249, "structure_from_learned_potential": {"lattice_angstrom": [[9.228, 5.328, 0.0], [-9.228, 5.328, 0.0], [0.0, 0.0, 48.821]], "sites_fractional": [["Si", 0.9976, 0.5001, 0.5619], ["Si", 0.1667, 0.8389, 0.5621], ["Si", 0.9993, 0.0068, 0.5613], ["Si", 0.1677, 0.3368, 0.5621], ["Si", 0.333, 0.6692, 0.5606], ["Si", 0.3334, 0.1709, 0.5608], ["Si", 0.5006, 0.5021, 0.5592], ["Si", 0.6646, 0.838, 0.5631], ["Si", 0.4988, 0.0005, 0.5598], ["Si", 0.6661, 0.337, 0.5628], ["Si", 0.8318, 0.6712, 0.5628], ["Si", 0.8322, 0.1679, 0.5626], ["C", 0.1644, 0.6685, 0.5491], ["C", 0.3325, 0.0029, 0.5481], ["C", 0.1673, 0.1716, 0.5485], ["C", 0.332, 0.5018, 0.5481], ["C", 0.4986, 0.8342, 0.5479], ["C", 0.501, 0.3352, 0.5479], ["C", 0.6666, 0.6712, 0.5485], ["C", 0.8313, 0.0034, 0.5488], ["C", 0.6676, 0.1699, 0.5491], ["C", 0.8331, 0.5028, 0.5493], ["C", 0.9997, 0.8377, 0.549], ["C", 0.9991, 0.3342, 0.5495], ["Si", 0.1658, 0.667, 0.5101], ["Si", 0.3327, 0.0002, 0.5097], ["Si", 0.1667, 0.1676, 0.5099], ["Si", 0.3328, 0.5001, 0.5096], ["Si", 0.5, 0.8332, 0.5096], ["Si", 0.5006, 0.3334, 0.5096], ["Si", 0.6673, 0.6681, 0.51], ["Si", 0.8326, 0.0004, 0.5102], ["Si", 0.6673, 0.1676, 0.5101], ["Si", 0.8332, 0.5006, 0.5103], ["Si", 0.9998, 0.8338, 0.5103], ["Si", 0.9995, 0.333, 0.5102], ["C", 0.1667, 0.5, 0.497], ["C", 0.3333, 0.8333, 0.497], ["C", 0.1667, 1.0, 0.497], ["C", 0.3333, 0.3333, 0.497], ["C", 0.5, 0.6667, 0.497], ["C", 0.5, 0.1667, 0.497], ["C", 0.6667, 0.5, 0.497], ["C", 0.8333, 0.8333, 0.497], ["C", 0.6667, 1.0, 0.497], ["C", 0.8333, 0.3333, 0.497], ["C", 0.0, 0.6667, 0.497], ["C", 0.0, 0.1667, 0.497], ["Si", 0.1667, 0.5, 0.4582], ["Si", 0.3333, 0.8333, 0.4582], ["Si", 0.1667, 1.0, 0.4582], ["Si", 0.3333, 0.3333, 0.4582], ["Si", 0.5, 0.6667, 0.4582], ["Si", 0.5, 0.1667, 0.4582], ["Si", 0.6667, 0.5, 0.4582], ["Si", 0.8333, 0.8333, 0.4582], ["Si", 0.6667, 1.0, 0.4582], ["Si", 0.8333, 0.3333, 0.4582], ["Si", 0.0, 0.6667, 0.4582], ["Si", 0.0, 0.1667, 0.4582], ["C", 0.1667, 0.6667, 0.4453], ["C", 0.3333, 0.0, 0.4453], ["C", 0.1667, 0.1667, 0.4453], ["C", 0.3333, 0.5, 0.4453], ["C", 0.5, 0.8333, 0.4453], ["C", 0.5, 0.3333, 0.4453], ["C", 0.6667, 0.6667, 0.4453], ["C", 0.8333, 0.0, 0.4453], ["C", 0.6667, 0.1667, 0.4453], ["C", 0.8333, 0.5, 0.4453], ["C", 0.0, 0.8333, 0.4453], ["C", 0.0, 0.3333, 0.4453], ["Si", 0.1667, 0.6667, 0.4066], ["Si", 0.3333, 0.0, 0.4066], ["Si", 0.1667, 0.1667, 0.4066], ["Si", 0.3333, 0.5, 0.4066], ["Si", 0.5, 0.8333, 0.4066], ["Si", 0.5, 0.3333, 0.4066], ["Si", 0.6667, 0.6667, 0.4066], ["Si", 0.8333, 0.0, 0.4066], ["Si", 0.6667, 0.1667, 0.4066], ["Si", 0.8333, 0.5, 0.4066], ["Si", 0.0, 0.8333, 0.4066], ["Si", 0.0, 0.3333, 0.4066], ["C", 1.0, 0.5, 0.3938], ["C", 0.1667, 0.8333, 0.3938], ["C", 0.0, 0.0, 0.3938], ["C", 0.1667, 0.3333, 0.3938], ["C", 0.3333, 0.6667, 0.3938], ["C", 0.3333, 0.1667, 0.3938], ["C", 0.5, 0.5, 0.3938], ["C", 0.6667, 0.8333, 0.3938], ["C", 0.5, 1.0, 0.3938], ["C", 0.6667, 0.3333, 0.3938], ["C", 0.8333, 0.6667, 0.3938], ["C", 0.8333, 0.1667, 0.3938], ["Si", 1.0, 0.5, 0.355], ["Si", 0.1667, 0.8333, 0.355], ["Si", 0.0, 0.0, 0.355], ["Si", 0.1667, 0.3333, 0.355], ["Si", 0.3333, 0.6667, 0.355], ["Si", 0.3333, 0.1667, 0.355], ["Si", 0.5, 0.5, 0.355], ["Si", 0.6667, 0.8333, 0.355], ["Si", 0.5, 1.0, 0.355], ["Si", 0.6667, 0.3333, 0.355], ["Si", 0.8333, 0.6667, 0.355], ["Si", 0.8333, 0.1667, 0.355], ["C", 0.1667, 0.6667, 0.3421], ["C", 0.3333, 0.0, 0.3421], ["C", 0.1667, 0.1667, 0.3421], ["C", 0.3333, 0.5, 0.3421], ["C", 0.5, 0.8333, 0.3421], ["C", 0.5, 0.3333, 0.3421], ["C", 0.6667, 0.6667, 0.3421], ["C", 0.8333, 0.0, 0.3421], ["C", 0.6667, 0.1667, 0.3421], ["C", 0.8333, 0.5, 0.3421], ["C", 0.0, 0.8333, 0.3421], ["C", 0.0, 0.3333, 0.3421], ["H", 0.1667, 0.6667, 0.3202], ["H", 0.3333, 0.0, 0.3202], ["H", 0.1667, 0.1667, 0.3202], ["H", 0.3333, 0.5, 0.3202], ["H", 0.5, 0.8333, 0.3202], ["H", 0.5, 0.3333, 0.3202], ["H", 0.6667, 0.6667, 0.3202], ["H", 0.8333, 0.0, 0.3202], ["H", 0.6667, 0.1667, 0.3202], ["H", 0.8333, 0.5, 0.3202], ["H", 0.0, 0.8333, 0.3202], ["H", 0.0, 0.3333, 0.3202], ["Si", 0.0007, 0.5006, 0.0007], ["Si", 0.1657, 0.8317, 0.9989], ["Si", 0.9987, 0.0006, 0.9977], ["Si", 0.1654, 0.3341, 0.0002], ["Si", 0.3341, 0.6641, 0.0023], ["Si", 0.3337, 0.1651, 1.0], ["Si", 0.4964, 0.4953, 0.9979], ["Si", 0.6662, 0.8289, 0.0008], ["Si", 0.5043, 0.9997, 0.9987], ["Si", 0.6697, 0.3351, 0.998], ["Si", 0.834, 0.6666, 0.9988], ["Si", 0.8345, 0.1678, 0.9996], ["C", 0.1671, 0.6672, 0.0136], ["C", 0.3342, 0.9976, 0.0124], ["C", 0.1657, 0.1661, 0.0126], ["C", 0.3326, 0.4979, 0.0132], ["C", 0.5016, 0.833, 0.0138], ["C", 0.5004, 0.3321, 0.0126], ["C", 0.6661, 0.6629, 0.0129], ["C", 0.833, 0.9994, 0.0125], ["C", 0.6679, 0.167, 0.0124], ["C", 0.8348, 0.5015, 0.0131], ["C", 0.0007, 0.8347, 0.0118], ["C", 0.9994, 0.3331, 0.0135], ["Si", 0.167, 0.6671, 0.0518], ["Si", 0.3337, 0.9996, 0.051], ["Si", 0.1663, 0.1663, 0.0511], ["Si", 0.3336, 0.4997, 0.0516], ["Si", 0.5, 0.8333, 0.0518], ["Si", 0.5004, 0.3335, 0.0508], ["Si", 0.6665, 0.6653, 0.0511], ["Si", 0.8335, 0.9999, 0.0511], ["Si", 0.6665, 0.1667, 0.0509], ["Si", 0.8331, 0.5002, 0.0512], ["Si", 0.0002, 0.8338, 0.0507], ["Si", 0.9995, 0.3331, 0.0516], ["C", 0.1667, 0.5, 0.0644], ["C", 0.3333, 0.8333, 0.0644], ["C", 0.1667, 1.0, 0.0644], ["C", 0.3333, 0.3333, 0.0644], ["C", 0.5, 0.6667, 0.0644], ["C", 0.5, 0.1667, 0.0644], ["C", 0.6667, 0.5, 0.0644], ["C", 0.8333, 0.8333, 0.0644], ["C", 0.6667, 1.0, 0.0644], ["C", 0.8333, 0.3333, 0.0644], ["C", 0.0, 0.6667, 0.0644], ["C", 0.0, 0.1667, 0.0644], ["Si", 0.1667, 0.5, 0.1031], ["Si", 0.3333, 0.8333, 0.1031], ["Si", 0.1667, 1.0, 0.1031], ["Si", 0.3333, 0.3333, 0.1031], ["Si", 0.5, 0.6667, 0.1031], ["Si", 0.5, 0.1667, 0.1031], ["Si", 0.6667, 0.5, 0.1031], ["Si", 0.8333, 0.8333, 0.1031], ["Si", 0.6667, 1.0, 0.1031], ["Si", 0.8333, 0.3333, 0.1031], ["Si", 0.0, 0.6667, 0.1031], ["Si", 0.0, 0.1667, 0.1031], ["C", 0.1667, 0.6667, 0.1161], ["C", 0.3333, 0.0, 0.1161], ["C", 0.1667, 0.1667, 0.1161], ["C", 0.3333, 0.5, 0.1161], ["C", 0.5, 0.8333, 0.1161], ["C", 0.5, 0.3333, 0.1161], ["C", 0.6667, 0.6667, 0.1161], ["C", 0.8333, 0.0, 0.1161], ["C", 0.6667, 0.1667, 0.1161], ["C", 0.8333, 0.5, 0.1161], ["C", 0.0, 0.8333, 0.1161], ["C", 0.0, 0.3333, 0.1161], ["Si", 0.1667, 0.6667, 0.1547], ["Si", 0.3333, 0.0, 0.1547], ["Si", 0.1667, 0.1667, 0.1547], ["Si", 0.3333, 0.5, 0.1547], ["Si", 0.5, 0.8333, 0.1547], ["Si", 0.5, 0.3333, 0.1547], ["Si", 0.6667, 0.6667, 0.1547], ["Si", 0.8333, 0.0, 0.1547], ["Si", 0.6667, 0.1667, 0.1547], ["Si", 0.8333, 0.5, 0.1547], ["Si", 0.0, 0.8333, 0.1547], ["Si", 0.0, 0.3333, 0.1547], ["C", 1.0, 0.5, 0.1675], ["C", 0.1667, 0.8333, 0.1675], ["C", 0.0, 0.0, 0.1675], ["C", 0.1667, 0.3333, 0.1675], ["C", 0.3333, 0.6667, 0.1675], ["C", 0.3333, 0.1667, 0.1675], ["C", 0.5, 0.5, 0.1675], ["C", 0.6667, 0.8333, 0.1675], ["C", 0.5, 1.0, 0.1675], ["C", 0.6667, 0.3333, 0.1675], ["C", 0.8333, 0.6667, 0.1675], ["C", 0.8333, 0.1667, 0.1675], ["Si", 1.0, 0.5, 0.2063], ["Si", 0.1667, 0.8333, 0.2063], ["Si", 0.0, 0.0, 0.2063], ["Si", 0.1667, 0.3333, 0.2063], ["Si", 0.3333, 0.6667, 0.2063], ["Si", 0.3333, 0.1667, 0.2063], ["Si", 0.5, 0.5, 0.2063], ["Si", 0.6667, 0.8333, 0.2063], ["Si", 0.5, 1.0, 0.2063], ["Si", 0.6667, 0.3333, 0.2063], ["Si", 0.8333, 0.6667, 0.2063], ["Si", 0.8333, 0.1667, 0.2063], ["C", 0.1667, 0.6667, 0.2192], ["C", 0.3333, 0.0, 0.2192], ["C", 0.1667, 0.1667, 0.2192], ["C", 0.3333, 0.5, 0.2192], ["C", 0.5, 0.8333, 0.2192], ["C", 0.5, 0.3333, 0.2192], ["C", 0.6667, 0.6667, 0.2192], ["C", 0.8333, 0.0, 0.2192], ["C", 0.6667, 0.1667, 0.2192], ["C", 0.8333, 0.5, 0.2192], ["C", 0.0, 0.8333, 0.2192], ["C", 0.0, 0.3333, 0.2192], ["H", 0.1667, 0.6667, 0.2411], ["H", 0.3333, 0.0, 0.2411], ["H", 0.1667, 0.1667, 0.2411], ["H", 0.3333, 0.5, 0.2411], ["H", 0.5, 0.8333, 0.2411], ["H", 0.5, 0.3333, 0.2411], ["H", 0.6667, 0.6667, 0.2411], ["H", 0.8333, 0.0, 0.2411], ["H", 0.6667, 0.1667, 0.2411], ["H", 0.8333, 0.5, 0.2411], ["H", 0.0, 0.8333, 0.2411], ["H", 0.0, 0.3333, 0.2411], ["Zn", 0.8197, 0.1847, 0.6681], ["O", 0.83, 0.9267, 0.894], ["Zn", 0.1421, 0.6155, 0.747], ["N", 0.4846, 0.2541, 0.8252], ["Zn", 0.4301, 0.1816, 0.6672], ["O", 0.4095, 0.8726, 0.6938], ["Zn", 0.3409, 0.5036, 0.6137], ["Zn", 0.0293, 0.1207, 0.826], ["O", 0.4948, 0.4966, 0.5929], ["N", 0.6753, 0.3414, 0.9639], ["O", 0.844, 0.1747, 0.9662], ["N", 0.3373, 0.537, 0.6996], ["Zn", 0.2684, 0.6753, 0.6867], ["O", 0.7774, 0.615, 0.8443], ["O", 0.0295, 0.2004, 0.7142], ["La", 0.2947, 0.4693, 0.8981], ["Zn", 0.8203, 0.5086, 0.615], ["Zn", 0.4468, 0.6897, 0.7259], ["Zn", 0.6579, 0.6738, 0.6119], ["O", 0.4729, 0.8848, 0.8538], ["O", 0.6205, 0.0644, 0.9032], ["Zn", 0.8295, 0.9778, 0.6177], ["O", 0.7301, 0.4585, 0.738], ["O", 0.7152, 0.6685, 0.777], ["O", 0.4867, 0.7135, 0.9138], ["O", 0.0509, 0.6336, 0.8274], ["N", 0.6384, 0.857, 0.7266], ["La", 0.0717, 0.0705, 0.6798], ["Zn", 0.3825, 0.0131, 0.7126], ["Zn", 0.6501, 0.1678, 0.6133], ["O", 0.0319, 0.4236, 0.912], ["La", 0.3643, 0.8565, 0.8932], ["O", 0.367, 0.5447, 0.8071], ["N", 0.6637, 0.3385, 0.5982], ["Zn", 0.4268, 0.4941, 0.6701], ["Zn", 0.0028, 0.7349, 0.7224], ["O", 0.328, 0.6649, 0.5945], ["O", 0.1716, 0.3495, 0.5962], ["Zn", 0.336, 0.8804, 0.7708], ["O", 0.1096, 0.8124, 0.9019], ["O", 0.1279, 0.0093, 0.8406], ["O", 0.9431, 0.9086, 0.6449], ["La", 0.2902, 0.6912, 0.8281], ["Zn", 0.1448, 0.3808, 0.694], ["O", 0.2136, 0.6625, 0.6486], ["N", 0.8297, 0.676, 0.5979], ["O", 0.4698, 0.0435, 0.7493], ["O", 0.4201, 0.338, 0.6503], ["N", 0.3875, 0.3752, 0.7581], ["O", 0.4959, 0.6275, 0.64], ["O", 0.0129, 0.5053, 0.9678], ["O", 0.6575, 0.8193, 0.9677], ["N", 0.9393, 0.8327, 0.7006], ["La", 0.9746, 0.6264, 0.9311], ["O", 0.0923, 0.4226, 0.7563], ["O", 0.839, 0.668, 0.9656], ["O", 0.3706, 0.0978, 0.8906], ["O", 0.3247, 0.1555, 0.9667], ["Zn", 0.3332, 0.0155, 0.6126], ["O", 0.6979, 0.1562, 0.7001], ["O", 0.1905, 0.2291, 0.9126], ["La", 0.5618, 0.2928, 0.872], ["Zn", 0.7855, 0.8322, 0.716], ["Zn", 0.614, 0.9355, 0.6894], ["Zn", 0.3158, 0.0769, 0.8256], ["Zn", 1.0, 0.3411, 0.9476], ["O", 0.8651, 0.5538, 0.6539], ["O", 0.8334, 0.1715, 0.5978], ["Zn", 0.6394, 0.0347, 0.7363], ["Zn", 0.4682, 0.6558, 0.9522], ["Zn", 0.0083, 0.3246, 0.6183], ["N", 0.6556, 0.8439, 0.5978], ["O", 0.7904, 0.3114, 0.8579], ["N", 0.3073, 0.1297, 0.6994], ["N", 0.1715, 0.846, 0.5978], ["O", 0.4827, 0.0834, 0.6417], ["N", 0.4842, 0.4954, 0.9635], ["O", 0.0376, 0.7133, 0.7603], ["O", 0.714, 0.9905, 0.6543], ["O", 0.6656, 0.0357, 0.8093], ["O", 0.7643, 0.4359, 0.7988], ["La", 0.6985, 0.6795, 0.8839], ["O", 0.9971, 0.4926, 0.5967], ["La", 0.995, 0.8009, 0.8149], ["Zn", 0.241, 0.2204, 0.7785], ["O", 0.3366, 0.1763, 0.5943], ["La", 0.7636, 0.9287, 0.7847], ["La", 0.7363, 0.9844, 0.9335], ["O", 0.2433, 0.6121, 0.8721], ["Zn", 0.2927, 0.4967, 0.7707], ["N", 0.0111, 0.329, 0.6598], ["La", 0.4808, 0.8386, 0.6309], ["Zn", 0.0028, 0.8514, 0.611], ["Zn", 0.5899, 0.5061, 0.7521], ["La", 0.1038, 0.0213, 0.8888], ["O", 0.9979, 0.0104, 0.9645], ["Zn", 0.3396, 0.7943, 0.961], ["O", 0.0034, 0.2065, 0.8582], ["O", 0.4974, 0.9975, 0.5933], ["Zn", 0.8418, 0.5731, 0.7706], ["O", 0.3439, 0.7105, 0.7584], ["Zn", 0.1725, 0.1774, 0.9497], ["Zn", 0.0087, 0.2118, 0.7555], ["N", 0.5051, 0.9852, 0.9637], ["Zn", 0.8924, 0.7312, 0.6654], ["Zn", 0.4964, 0.3376, 0.6145], ["Zn", 0.6526, 0.4997, 0.9491], ["La", 0.7285, 0.0359, 0.8565], ["Zn", 0.0173, 0.5178, 0.6618], ["O", 0.0697, 0.5996, 0.7074], ["Zn", 0.8601, 0.4824, 0.8354], ["La", 0.6147, 0.1965, 0.791], ["O", 0.1682, 0.8132, 0.9655], ["N", 0.0456, 0.105, 0.7855], ["Zn", 0.3455, 0.2721, 0.725], ["O", 0.7217, 0.5172, 0.9102], ["O", 0.4842, 0.4776, 0.8679], ["O", 0.1603, 0.3379, 0.967], ["O", 0.7998, 0.173, 0.7582], ["Zn", 0.1569, 0.6729, 0.6119], ["La", 0.5062, 0.1646, 0.9371], ["Zn", 0.9672, 0.3464, 0.8766], ["La", 0.8631, 0.3578, 0.7243], ["O", 0.8267, 0.9087, 0.8272], ["O", 0.271, 0.9034, 0.8046], ["O", 0.0001, 0.0203, 0.5945], ["La", 0.5545, 0.5015, 0.8175]]}, "structure_after_r2scan": {"lattice_angstrom": [[9.228, 5.328, 0.0], [-9.228, 5.328, 0.0], [0.0, 0.0, 48.821]], "sites_fractional": [["Si", 0.9982, 0.499, 0.5618], ["Si", 0.1674, 0.8376, 0.5621], ["Si", 0.9993, 0.0061, 0.5613], ["Si", 0.1682, 0.3363, 0.5617], ["Si", 0.3336, 0.6689, 0.5604], ["Si", 0.3326, 0.1692, 0.5606], ["Si", 0.4996, 0.5008, 0.5592], ["Si", 0.6651, 0.8366, 0.5627], ["Si", 0.4995, 0.9995, 0.5595], ["Si", 0.6658, 0.3363, 0.5624], ["Si", 0.832, 0.671, 0.5626], ["Si", 0.8326, 0.167, 0.5621], ["C", 0.1647, 0.6676, 0.5491], ["C", 0.3329, 0.0019, 0.5481], ["C", 0.1668, 0.1703, 0.5484], ["C", 0.3325, 0.5016, 0.548], ["C", 0.4991, 0.8336, 0.5477], ["C", 0.5002, 0.3343, 0.5478], ["C", 0.6661, 0.6695, 0.5484], ["C", 0.8315, 0.0022, 0.5486], ["C", 0.6677, 0.1693, 0.5489], ["C", 0.8335, 0.5025, 0.5493], ["C", 1.0, 0.837, 0.5491], ["C", 0.9994, 0.3334, 0.5493], ["Si", 0.1659, 0.6669, 0.51], ["Si", 0.3328, 0.0, 0.5096], ["Si", 0.1666, 0.1674, 0.5098], ["Si", 0.3329, 0.5, 0.5095], ["Si", 0.5002, 0.833, 0.5095], ["Si", 0.5004, 0.3332, 0.5095], ["Si", 0.6671, 0.6677, 0.5099], ["Si", 0.8327, 0.0002, 0.51], ["Si", 0.6673, 0.1675, 0.51], ["Si", 0.8333, 0.5006, 0.5103], ["Si", 0.9999, 0.8338, 0.5102], ["Si", 0.9997, 0.3329, 0.5101], ["C", 0.1667, 0.5, 0.497], ["C", 0.3333, 0.8333, 0.497], ["C", 0.1667, 1.0, 0.497], ["C", 0.3333, 0.3333, 0.497], ["C", 0.5, 0.6667, 0.497], ["C", 0.5, 0.1667, 0.497], ["C", 0.6667, 0.5, 0.497], ["C", 0.8333, 0.8333, 0.497], ["C", 0.6667, 1.0, 0.497], ["C", 0.8333, 0.3333, 0.497], ["C", 0.0, 0.6667, 0.497], ["C", 0.0, 0.1667, 0.497], ["Si", 0.1667, 0.5, 0.4582], ["Si", 0.3333, 0.8333, 0.4582], ["Si", 0.1667, 1.0, 0.4582], ["Si", 0.3333, 0.3333, 0.4582], ["Si", 0.5, 0.6667, 0.4582], ["Si", 0.5, 0.1667, 0.4582], ["Si", 0.6667, 0.5, 0.4582], ["Si", 0.8333, 0.8333, 0.4582], ["Si", 0.6667, 1.0, 0.4582], ["Si", 0.8333, 0.3333, 0.4582], ["Si", 0.0, 0.6667, 0.4582], ["Si", 0.0, 0.1667, 0.4582], ["C", 0.1667, 0.6667, 0.4453], ["C", 0.3333, 0.0, 0.4453], ["C", 0.1667, 0.1667, 0.4453], ["C", 0.3333, 0.5, 0.4453], ["C", 0.5, 0.8333, 0.4453], ["C", 0.5, 0.3333, 0.4453], ["C", 0.6667, 0.6667, 0.4453], ["C", 0.8333, 0.0, 0.4453], ["C", 0.6667, 0.1667, 0.4453], ["C", 0.8333, 0.5, 0.4453], ["C", 0.0, 0.8333, 0.4453], ["C", 0.0, 0.3333, 0.4453], ["Si", 0.1667, 0.6667, 0.4066], ["Si", 0.3333, 0.0, 0.4066], ["Si", 0.1667, 0.1667, 0.4066], ["Si", 0.3333, 0.5, 0.4066], ["Si", 0.5, 0.8333, 0.4066], ["Si", 0.5, 0.3333, 0.4066], ["Si", 0.6667, 0.6667, 0.4066], ["Si", 0.8333, 0.0, 0.4066], ["Si", 0.6667, 0.1667, 0.4066], ["Si", 0.8333, 0.5, 0.4066], ["Si", 0.0, 0.8333, 0.4066], ["Si", 0.0, 0.3333, 0.4066], ["C", 1.0, 0.5, 0.3938], ["C", 0.1667, 0.8333, 0.3938], ["C", 0.0, 0.0, 0.3938], ["C", 0.1667, 0.3333, 0.3938], ["C", 0.3333, 0.6667, 0.3938], ["C", 0.3333, 0.1667, 0.3938], ["C", 0.5, 0.5, 0.3938], ["C", 0.6667, 0.8333, 0.3938], ["C", 0.5, 1.0, 0.3938], ["C", 0.6667, 0.3333, 0.3938], ["C", 0.8333, 0.6667, 0.3938], ["C", 0.8333, 0.1667, 0.3938], ["Si", 1.0, 0.5, 0.355], ["Si", 0.1667, 0.8333, 0.355], ["Si", 0.0, 0.0, 0.355], ["Si", 0.1667, 0.3333, 0.355], ["Si", 0.3333, 0.6667, 0.355], ["Si", 0.3333, 0.1667, 0.355], ["Si", 0.5, 0.5, 0.355], ["Si", 0.6667, 0.8333, 0.355], ["Si", 0.5, 1.0, 0.355], ["Si", 0.6667, 0.3333, 0.355], ["Si", 0.8333, 0.6667, 0.355], ["Si", 0.8333, 0.1667, 0.355], ["C", 0.1667, 0.6667, 0.3421], ["C", 0.3333, 0.0, 0.3421], ["C", 0.1667, 0.1667, 0.3421], ["C", 0.3333, 0.5, 0.3421], ["C", 0.5, 0.8333, 0.3421], ["C", 0.5, 0.3333, 0.3421], ["C", 0.6667, 0.6667, 0.3421], ["C", 0.8333, 0.0, 0.3421], ["C", 0.6667, 0.1667, 0.3421], ["C", 0.8333, 0.5, 0.3421], ["C", 0.0, 0.8333, 0.3421], ["C", 0.0, 0.3333, 0.3421], ["H", 0.1667, 0.6667, 0.3202], ["H", 0.3333, 0.0, 0.3202], ["H", 0.1667, 0.1667, 0.3202], ["H", 0.3333, 0.5, 0.3202], ["H", 0.5, 0.8333, 0.3202], ["H", 0.5, 0.3333, 0.3202], ["H", 0.6667, 0.6667, 0.3202], ["H", 0.8333, 0.0, 0.3202], ["H", 0.6667, 0.1667, 0.3202], ["H", 0.8333, 0.5, 0.3202], ["H", 0.0, 0.8333, 0.3202], ["H", 0.0, 0.3333, 0.3202], ["Si", 0.0008, 0.4996, 0.0008], ["Si", 0.1632, 0.8312, 0.9993], ["Si", 0.0002, 0.0014, 0.998], ["Si", 0.1648, 0.3324, 0.0003], ["Si", 0.335, 0.6635, 0.0042], ["Si", 0.336, 0.1633, 0.9998], ["Si", 0.4974, 0.4963, 0.9989], ["Si", 0.6663, 0.8276, 0.0004], ["Si", 0.5001, 0.9937, 0.9994], ["Si", 0.6697, 0.3379, 0.9988], ["Si", 0.8342, 0.6665, 0.9987], ["Si", 0.8332, 0.1686, 0.9994], ["C", 0.1675, 0.6666, 0.0135], ["C", 0.3329, 0.9956, 0.0125], ["C", 0.1678, 0.1658, 0.0121], ["C", 0.3319, 0.4957, 0.0134], ["C", 0.5025, 0.8308, 0.014], ["C", 0.4997, 0.3315, 0.0128], ["C", 0.6666, 0.6628, 0.0127], ["C", 0.8325, 0.9996, 0.0117], ["C", 0.6656, 0.1658, 0.0118], ["C", 0.8358, 0.5018, 0.0129], ["C", 0.9994, 0.8345, 0.0117], ["C", 0.9991, 0.3323, 0.0133], ["Si", 0.167, 0.667, 0.0522], ["Si", 0.3331, 0.9994, 0.0512], ["Si", 0.1667, 0.1662, 0.0511], ["Si", 0.3332, 0.4992, 0.0521], ["Si", 0.5004, 0.8328, 0.0523], ["Si", 0.5003, 0.3335, 0.0513], ["Si", 0.667, 0.6656, 0.0512], ["Si", 0.8335, 0.9999, 0.0509], ["Si", 0.666, 0.1668, 0.051], ["Si", 0.8333, 0.5002, 0.0513], ["Si", 0.9998, 0.834, 0.0509], ["Si", 0.9993, 0.3326, 0.0516], ["C", 0.1667, 0.5, 0.0644], ["C", 0.3333, 0.8333, 0.0644], ["C", 0.1667, 1.0, 0.0644], ["C", 0.3333, 0.3333, 0.0644], ["C", 0.5, 0.6667, 0.0644], ["C", 0.5, 0.1667, 0.0644], ["C", 0.6667, 0.5, 0.0644], ["C", 0.8333, 0.8333, 0.0644], ["C", 0.6667, 1.0, 0.0644], ["C", 0.8333, 0.3333, 0.0644], ["C", 0.0, 0.6667, 0.0644], ["C", 0.0, 0.1667, 0.0644], ["Si", 0.1667, 0.5, 0.1031], ["Si", 0.3333, 0.8333, 0.1031], ["Si", 0.1667, 1.0, 0.1031], ["Si", 0.3333, 0.3333, 0.1031], ["Si", 0.5, 0.6667, 0.1031], ["Si", 0.5, 0.1667, 0.1031], ["Si", 0.6667, 0.5, 0.1031], ["Si", 0.8333, 0.8333, 0.1031], ["Si", 0.6667, 1.0, 0.1031], ["Si", 0.8333, 0.3333, 0.1031], ["Si", 0.0, 0.6667, 0.1031], ["Si", 0.0, 0.1667, 0.1031], ["C", 0.1667, 0.6667, 0.1161], ["C", 0.3333, 0.0, 0.1161], ["C", 0.1667, 0.1667, 0.1161], ["C", 0.3333, 0.5, 0.1161], ["C", 0.5, 0.8333, 0.1161], ["C", 0.5, 0.3333, 0.1161], ["C", 0.6667, 0.6667, 0.1161], ["C", 0.8333, 0.0, 0.1161], ["C", 0.6667, 0.1667, 0.1161], ["C", 0.8333, 0.5, 0.1161], ["C", 0.0, 0.8333, 0.1161], ["C", 0.0, 0.3333, 0.1161], ["Si", 0.1667, 0.6667, 0.1547], ["Si", 0.3333, 0.0, 0.1547], ["Si", 0.1667, 0.1667, 0.1547], ["Si", 0.3333, 0.5, 0.1547], ["Si", 0.5, 0.8333, 0.1547], ["Si", 0.5, 0.3333, 0.1547], ["Si", 0.6667, 0.6667, 0.1547], ["Si", 0.8333, 0.0, 0.1547], ["Si", 0.6667, 0.1667, 0.1547], ["Si", 0.8333, 0.5, 0.1547], ["Si", 0.0, 0.8333, 0.1547], ["Si", 0.0, 0.3333, 0.1547], ["C", 1.0, 0.5, 0.1675], ["C", 0.1667, 0.8333, 0.1675], ["C", 0.0, 0.0, 0.1675], ["C", 0.1667, 0.3333, 0.1675], ["C", 0.3333, 0.6667, 0.1675], ["C", 0.3333, 0.1667, 0.1675], ["C", 0.5, 0.5, 0.1675], ["C", 0.6667, 0.8333, 0.1675], ["C", 0.5, 1.0, 0.1675], ["C", 0.6667, 0.3333, 0.1675], ["C", 0.8333, 0.6667, 0.1675], ["C", 0.8333, 0.1667, 0.1675], ["Si", 1.0, 0.5, 0.2063], ["Si", 0.1667, 0.8333, 0.2063], ["Si", 0.0, 0.0, 0.2063], ["Si", 0.1667, 0.3333, 0.2063], ["Si", 0.3333, 0.6667, 0.2063], ["Si", 0.3333, 0.1667, 0.2063], ["Si", 0.5, 0.5, 0.2063], ["Si", 0.6667, 0.8333, 0.2063], ["Si", 0.5, 1.0, 0.2063], ["Si", 0.6667, 0.3333, 0.2063], ["Si", 0.8333, 0.6667, 0.2063], ["Si", 0.8333, 0.1667, 0.2063], ["C", 0.1667, 0.6667, 0.2192], ["C", 0.3333, 0.0, 0.2192], ["C", 0.1667, 0.1667, 0.2192], ["C", 0.3333, 0.5, 0.2192], ["C", 0.5, 0.8333, 0.2192], ["C", 0.5, 0.3333, 0.2192], ["C", 0.6667, 0.6667, 0.2192], ["C", 0.8333, 0.0, 0.2192], ["C", 0.6667, 0.1667, 0.2192], ["C", 0.8333, 0.5, 0.2192], ["C", 0.0, 0.8333, 0.2192], ["C", 0.0, 0.3333, 0.2192], ["H", 0.1667, 0.6667, 0.2411], ["H", 0.3333, 0.0, 0.2411], ["H", 0.1667, 0.1667, 0.2411], ["H", 0.3333, 0.5, 0.2411], ["H", 0.5, 0.8333, 0.2411], ["H", 0.5, 0.3333, 0.2411], ["H", 0.6667, 0.6667, 0.2411], ["H", 0.8333, 0.0, 0.2411], ["H", 0.6667, 0.1667, 0.2411], ["H", 0.8333, 0.5, 0.2411], ["H", 0.0, 0.8333, 0.2411], ["H", 0.0, 0.3333, 0.2411], ["Zn", 0.827, 0.1731, 0.6704], ["O", 0.8624, 0.9051, 0.8966], ["Zn", 0.178, 0.5812, 0.7386], ["N", 0.4894, 0.2375, 0.8257], ["Zn", 0.4543, 0.1851, 0.6675], ["O", 0.4371, 0.8587, 0.6885], ["Zn", 0.3411, 0.5067, 0.6134], ["Zn", 0.0691, 0.1393, 0.8269], ["O", 0.4939, 0.4951, 0.5929], ["N", 0.6696, 0.3475, 0.964], ["O", 0.8374, 0.1798, 0.9655], ["N", 0.3366, 0.5141, 0.6996], ["Zn", 0.2892, 0.6602, 0.6841], ["O", 0.7686, 0.5707, 0.8452], ["O", 0.036, 0.184, 0.7143], ["La", 0.2765, 0.4397, 0.8938], ["Zn", 0.8223, 0.5074, 0.6144], ["Zn", 0.4694, 0.6585, 0.7246], ["Zn", 0.6563, 0.6696, 0.6125], ["O", 0.4766, 0.8343, 0.8547], ["O", 0.6488, 0.0368, 0.9031], ["Zn", 0.8314, 0.9773, 0.6177], ["O", 0.8054, 0.5068, 0.7357], ["O", 0.7715, 0.668, 0.7843], ["O", 0.476, 0.6768, 0.9104], ["O", 0.025, 0.6024, 0.8125], ["N", 0.6584, 0.826, 0.7247], ["La", 0.1042, 0.0651, 0.6819], ["Zn", 0.4229, 0.0043, 0.7089], ["Zn", 0.654, 0.1685, 0.6124], ["O", 0.0293, 0.4189, 0.9112], ["La", 0.3972, 0.852, 0.8943], ["O", 0.3737, 0.5345, 0.8071], ["N", 0.6632, 0.338, 0.5979], ["Zn", 0.4247, 0.477, 0.6692], ["Zn", 0.9878, 0.6754, 0.7202], ["O", 0.3303, 0.6664, 0.5943], ["O", 0.1739, 0.3493, 0.5958], ["Zn", 0.3054, 0.842, 0.7658], ["O", 0.1462, 0.7996, 0.9026], ["O", 0.1359, 0.9974, 0.8433], ["O", 0.9693, 0.9142, 0.6464], ["La", 0.2858, 0.6757, 0.8247], ["Zn", 0.1367, 0.367, 0.6925], ["O", 0.2163, 0.6508, 0.6479], ["N", 0.8296, 0.6771, 0.5981], ["O", 0.4759, 0.0059, 0.7482], ["O", 0.4147, 0.3207, 0.6498], ["N", 0.4345, 0.3714, 0.7614], ["O", 0.4971, 0.6223, 0.6408], ["O", 0.0145, 0.5058, 0.9676], ["O", 0.6559, 0.8154, 0.9669], ["N", 0.978, 0.8253, 0.7015], ["La", 0.9754, 0.6211, 0.931], ["O", 0.1047, 0.3963, 0.7574], ["O", 0.837, 0.6665, 0.9651], ["O", 0.4031, 0.0964, 0.8925], ["O", 0.3366, 0.1529, 0.9662], ["Zn", 0.3375, 0.0143, 0.612], ["O", 0.707, 0.1352, 0.7029], ["O", 0.1927, 0.216, 0.9128], ["La", 0.5855, 0.303, 0.8727], ["Zn", 0.8177, 0.8148, 0.7164], ["Zn", 0.6411, 0.9053, 0.6886], ["Zn", 0.3185, 0.0571, 0.8274], ["Zn", 0.0042, 0.3438, 0.9472], ["O", 0.8756, 0.554, 0.6527], ["O", 0.8323, 0.1684, 0.5971], ["Zn", 0.6457, 0.9943, 0.7366], ["Zn", 0.4717, 0.6537, 0.9499], ["Zn", 0.0086, 0.316, 0.6177], ["N", 0.6573, 0.84, 0.5976], ["O", 0.8002, 0.3016, 0.8552], ["N", 0.3478, 0.131, 0.7013], ["N", 0.1736, 0.8437, 0.5978], ["O", 0.491, 0.0813, 0.6409], ["N", 0.48, 0.4917, 0.964], ["O", 0.1017, 0.7053, 0.7545], ["O", 0.7252, 0.9834, 0.6534], ["O", 0.6868, 0.0261, 0.8127], ["O", 0.7561, 0.3887, 0.7876], ["La", 0.6818, 0.6746, 0.8834], ["O", 0.9972, 0.4903, 0.5964], ["La", 0.9651, 0.7798, 0.8222], ["Zn", 0.2733, 0.2108, 0.7811], ["O", 0.3343, 0.172, 0.594], ["La", 0.7776, 0.9144, 0.7877], ["La", 0.7898, 0.9866, 0.9359], ["O", 0.1874, 0.5455, 0.8635], ["Zn", 0.3126, 0.4798, 0.77], ["N", 0.0121, 0.3152, 0.6582], ["La", 0.4841, 0.8393, 0.6311], ["Zn", 0.0064, 0.8515, 0.6111], ["Zn", 0.6551, 0.4924, 0.7593], ["La", 0.1301, 0.0045, 0.8919], ["O", 0.0014, 0.0153, 0.9644], ["Zn", 0.323, 0.7852, 0.9607], ["O", 0.0195, 0.2058, 0.858], ["O", 0.4996, 0.995, 0.593], ["Zn", 0.9256, 0.5758, 0.7756], ["O", 0.3651, 0.6831, 0.7565], ["Zn", 0.1913, 0.187, 0.951], ["Zn", 0.031, 0.1859, 0.7557], ["N", 0.4954, 0.9682, 0.9643], ["Zn", 0.9166, 0.7346, 0.6653], ["Zn", 0.4939, 0.3338, 0.6138], ["Zn", 0.6511, 0.5055, 0.9486], ["La", 0.7568, 0.0375, 0.8587], ["Zn", 0.0161, 0.5022, 0.662], ["O", 0.0664, 0.5427, 0.7044], ["Zn", 0.8432, 0.4406, 0.8266], ["La", 0.5867, 0.14, 0.7924], ["O", 0.1593, 0.8099, 0.9657], ["N", 0.073, 0.0957, 0.7879], ["Zn", 0.3957, 0.2649, 0.7287], ["O", 0.7203, 0.52, 0.9096], ["O", 0.4778, 0.4587, 0.8664], ["O", 0.1596, 0.3359, 0.9668], ["O", 0.8083, 0.1236, 0.7599], ["Zn", 0.1559, 0.6694, 0.612], ["La", 0.5275, 0.1529, 0.9383], ["Zn", 0.993, 0.3784, 0.8713], ["La", 0.866, 0.3243, 0.7314], ["O", 0.8111, 0.8709, 0.8322], ["O", 0.3196, 0.9072, 0.8036], ["O", 0.9984, 0.0177, 0.5945], ["La", 0.5507, 0.4827, 0.8178]]}, "definitions": "The barrier for holes is the channel's valence edge less the insulator's, and that for electrons is the insulator's conduction edge less the channel's. By our own rule, the glass's valence edge passes over one filled level for every 20 anions, which in oxides usually puts it 0.2 to 0.7 eV under the highest, and with nitrogen can put it further. Its conduction edge passes over up to as many empty levels that are spread over fewer than ten atoms.", "run_times": ["r²SCAN and HSE06 on the channel's crystal (8 atoms): 8 s on 16 vCPUs (Intel Xeon).", "melt, quench and vibrations of the glass with PET-MAD, 6 runs (123 atoms): 1,294 to 2,253 s each on 4 vCPUs (Intel Xeon).", "r²SCAN relaxation of the glass in the DFT code, 6 runs (123 atoms): 204 to 698 s each on 16 vCPUs (AMD EPYC, Intel Xeon).", "levels of the glass in the DFT code, once with HSE06 and twice with dielectric-dependent PBE0, 6 runs (123 atoms): 551 to 966 s each on 16 vCPUs (AMD EPYC, Intel Xeon).", "melt and quench of the insulator on the channel with PET-MAD, 10 runs (295 atoms): 627 to 1,708 s each on 16 vCPUs (AMD EPYC, Intel Xeon).", "r²SCAN relaxation of the stack in the DFT code, 10 runs (391 atoms): 242 to 934 s each on 16 vCPUs (AMD EPYC, Intel Xeon)."]}